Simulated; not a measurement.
{"series": "Ions by the loss of Cp from ScCpₙ, in the gas", "what_changes": "the number of Cp ligands, n", "about": "These values are gathered from the members' own records, and the series may have further members that aren't given here. A pair of members is compared in the methods that have both. The methods disagree on it if two put it in opposite orders, each by more than any stated margin, and it's otherwise too close to tell if one is within that margin. Signs are counted likewise. A percentage is null where the mean size is within the margin. Agreement between methods doesn't show that they're right.", "quantities": [{"quantity": "the threshold at 0 K of dissociative attachment, with the electron on what is lost, in eV", "methods_and_checks": ["A threshold is the least energy that an electron has to bring for the parts at rest, with no barrier or resonance calculated, and a negative one means that the step gives out energy. Single points in PySCF, in a triple-zeta basis with diffuse functions (quadruple zeta for CCSD(T)), on ωB97X-D3(BJ) structures, with a shared spin–orbit shift and, unless the value is vertical, zero-point energy. A member may never have been made. Each ion has the lowest form that any start reached. Other isomers weren't searched for, and may lie lower. Thresholds of attachment aren't checked against measurements."], "members": [{"member": "e⁻ + ScCp → Sc + Cp⁻", "ωB97M-V": 1.64, "PBE0-D3(BJ)": 2.04, "r²SCAN-D4": 2.26, "B2GP-PLYP-D3(BJ)": 1.7, "CCSD(T)": 1.79}, {"member": "e⁻ + ScCp2 → ScCp + Cp⁻", "ωB97M-V": 2.78, "PBE0-D3(BJ)": 2.68, "r²SCAN-D4": 2.65, "B2GP-PLYP-D3(BJ)": 2.82}, {"member": "e⁻ + ScCp3 → ScCp2 + Cp⁻", "ωB97M-V": 1.21, "PBE0-D3(BJ)": 1.17, "r²SCAN-D4": 1.24, "B2GP-PLYP-D3(BJ)": 1.45}], "agreement": {"margin": 0.05, "all methods": {"on_each_member's_sign": {"agree": 3, "disagree": 0}, "on_each_pair's_order": {"agree": 3, "disagree": 0}}, "PBE0-D3(BJ) against ωB97M-V": {"on_each_member's_sign": {"agree": 3, "disagree": 0}, "on_each_pair's_order": {"agree": 3, "disagree": 0}, "mean_difference": 0.0867, "mean_absolute_difference_as_percent_of_the_mean_size": 9.6, "mean_absolute_difference_in_changes_between_members_as_percent_of_their_mean_size": 31.8}, "r²SCAN-D4 against ωB97M-V": {"on_each_member's_sign": {"agree": 3, "disagree": 0}, "on_each_pair's_order": {"agree": 3, "disagree": 0}, "mean_difference": 0.173, "mean_absolute_difference_as_percent_of_the_mean_size": 13.9, "mean_absolute_difference_in_changes_between_members_as_percent_of_their_mean_size": 47.8}, "B2GP-PLYP-D3(BJ) against ωB97M-V": {"on_each_member's_sign": {"agree": 3, "disagree": 0}, "on_each_pair's_order": {"agree": 3, "disagree": 0}, "mean_difference": 0.113, "mean_absolute_difference_as_percent_of_the_mean_size": 6.0, "mean_absolute_difference_in_changes_between_members_as_percent_of_their_mean_size": 12.7}}}, {"quantity": "the threshold at 0 K of dissociative ionisation, in eV", "methods_and_checks": ["A threshold is the least energy that an electron has to bring for the parts at rest, with no barrier or resonance calculated, and a negative one means that the step gives out energy. Single points in PySCF, in a triple-zeta basis with diffuse functions (quadruple zeta for CCSD(T)), on ωB97X-D3(BJ) structures, with a shared spin–orbit shift and, unless the value is vertical, zero-point energy. A member may never have been made. Each ion has the lowest form that any start reached. Other isomers weren't searched for, and may lie lower. The check that follows covers only the members that are marked as within it. On 16 measured thresholds of dissociative ionisation (of halomethanes, three hydrides and three carbonyls), ωB97M-V is off by a mean of 0.25 eV (2.1%), which passes the limit of 3% that was set beforehand, as do its trends."], "members": [{"member": "e⁻ + ScCp → Sc⁺ + Cp + 2 e⁻", "note": "In r²SCAN-D4, Sc⁺ slid away from the electronic state that it started in.", "ωB97M-V": 9.89, "PBE0-D3(BJ)": 10.11, "r²SCAN-D4": 10.07, "B2GP-PLYP-D3(BJ)": 10.01, "CCSD(T)": 10.17}, {"member": "e⁻ + ScCp2 → ScCp⁺ + Cp + 2 e⁻", "ωB97M-V": 9.89, "PBE0-D3(BJ)": 9.86, "r²SCAN-D4": 9.84, "B2GP-PLYP-D3(BJ)": 10.11}, {"member": "e⁻ + ScCp3 → ScCp2⁺ + Cp + 2 e⁻", "ωB97M-V": 8.18, "PBE0-D3(BJ)": 8.07, "r²SCAN-D4": 8.11, "B2GP-PLYP-D3(BJ)": 8.33}], "agreement": {"margin": 0.05, "all methods": {"on_each_member's_sign": {"agree": 3, "disagree": 0}, "on_each_pair's_order": {"agree": 2, "disagree": 1}}, "PBE0-D3(BJ) against ωB97M-V": {"on_each_member's_sign": {"agree": 3, "disagree": 0}, "on_each_pair's_order": {"agree": 2, "disagree": 0, "too_close_to_tell": 1}, "mean_difference": 0.0267, "mean_absolute_difference_as_percent_of_the_mean_size": 1.3, "mean_absolute_difference_in_changes_between_members_as_percent_of_their_mean_size": 19.3}, "r²SCAN-D4 against ωB97M-V": {"on_each_member's_sign": {"agree": 3, "disagree": 0}, "on_each_pair's_order": {"agree": 2, "disagree": 0, "too_close_to_tell": 1}, "mean_difference": 0.02, "mean_absolute_difference_as_percent_of_the_mean_size": 1.1, "mean_absolute_difference_in_changes_between_members_as_percent_of_their_mean_size": 14.6}, "B2GP-PLYP-D3(BJ) against ωB97M-V": {"on_each_member's_sign": {"agree": 3, "disagree": 0}, "on_each_pair's_order": {"agree": 2, "disagree": 0, "too_close_to_tell": 1}, "mean_difference": 0.163, "mean_absolute_difference_as_percent_of_the_mean_size": 1.8, "mean_absolute_difference_in_changes_between_members_as_percent_of_their_mean_size": 5.8}}}, {"quantity": "the threshold at 0 K of dissociative attachment, with the electron on what remains, in eV", "methods_and_checks": ["A threshold is the least energy that an electron has to bring for the parts at rest, with no barrier or resonance calculated, and a negative one means that the step gives out energy. Single points in PySCF, in a triple-zeta basis with diffuse functions (quadruple zeta for CCSD(T)), on ωB97X-D3(BJ) structures, with a shared spin–orbit shift and, unless the value is vertical, zero-point energy. A member may never have been made. Each ion has the lowest form that any start reached. Other isomers weren't searched for, and may lie lower. Thresholds of attachment aren't checked against measurements."], "members": [{"member": "e⁻ + ScCp2 → ScCp⁻ + Cp", "ωB97M-V": 3.9, "PBE0-D3(BJ)": 3.87, "r²SCAN-D4": 3.81, "B2GP-PLYP-D3(BJ)": 4.03}, {"member": "e⁻ + ScCp3 → ScCp2⁻ + Cp", "note": "The singlet of ScCp2⁻ lies too close to its triplet to be sure of its spin.", "ωB97M-V": 3.14, "PBE0-D3(BJ)": 2.82, "r²SCAN-D4": 2.71, "B2GP-PLYP-D3(BJ)": 3.35}], "agreement": {"margin": 0.05, "all methods": {"on_each_member's_sign": {"agree": 2, "disagree": 0}, "on_each_pair's_order": {"agree": 1, "disagree": 0}}, "PBE0-D3(BJ) against ωB97M-V": {"on_each_member's_sign": {"agree": 2, "disagree": 0}, "on_each_pair's_order": {"agree": 1, "disagree": 0}, "mean_difference": -0.175, "mean_absolute_difference_as_percent_of_the_mean_size": 5.0, "mean_absolute_difference_in_changes_between_members_as_percent_of_their_mean_size": 38.2}, "r²SCAN-D4 against ωB97M-V": {"on_each_member's_sign": {"agree": 2, "disagree": 0}, "on_each_pair's_order": {"agree": 1, "disagree": 0}, "mean_difference": -0.26, "mean_absolute_difference_as_percent_of_the_mean_size": 7.4, "mean_absolute_difference_in_changes_between_members_as_percent_of_their_mean_size": 44.7}, "B2GP-PLYP-D3(BJ) against ωB97M-V": {"on_each_member's_sign": {"agree": 2, "disagree": 0}, "on_each_pair's_order": {"agree": 1, "disagree": 0}, "mean_difference": 0.17, "mean_absolute_difference_as_percent_of_the_mean_size": 4.8, "mean_absolute_difference_in_changes_between_members_as_percent_of_their_mean_size": 10.5}}}]}